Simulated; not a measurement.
{"formula": "BaCuSi2P3", "space_group": "P2_1/m", "property": "self-trapping of a carrier as a small polaron", "of": {"carrier": "electron"}, "method": {"name": "r²SCAN supercell at one k-point, searched from several distortions in PBEsol, with the carrier's self-interaction avoided by taking its energy from an orbital of the distorted, neutral cell and its forces from a run with a twentieth of it", "program": "VASP 6.6.1, with our DFT code for the permittivities", "known_error": "In 34 cases in oxides and halides, of which only three were free holes, it agreed with measurement on whether a carrier traps itself."}, "notes": ["A starting distortion around a single atom was calculated for Ba, Si and Cu, and for no other element.", "Only a few of the crystal's bonds and sites were distorted, so a trap elsewhere isn't ruled out."], "values": {"trapping_energy_eV": 0.0}, "structure": {"cell": {"a": 4.56, "b": 10.198, "c": 6.97, "beta": 109.24}, "sites": [["Ba", "2e", 0.2207, 0.25, 0.0088], ["Cu", "2e", 0.4138, 0.25, 0.5973], ["Si", "4f", 0.231, 0.559, 0.5274], ["P", "2e", 0.9147, 0.25, 0.3685], ["P", "4f", 0.3785, 0.5539, 0.2467]], "relaxed_in": "r²SCAN", "starting_structure": "a calculated one from the Open Quantum Materials Database"}, "ground_state": {"method": "r²SCAN", "program": "our DFT code", "energy_above_hull_meV_per_atom": 8, "magnetic_order": "none"}, "notes_on_the_results": {"notes": ["The supercell has 56 atoms, and its images lie 9.5 Å apart. In that cell, at one mean-value k-point, away from Γ, VASP relaxed four starting distortions with PBEsol, in which none bound the electron, and then the likeliest of them with r²SCAN. In r²SCAN, at that k-point, the undistorted cell's lowest empty orbital is 35% on Ba, 31% on Cu, 19% on P and 15% on Si, counting only what lies within spheres about the atoms, which would miss much of it if it is s-like.", "No self-trapped electron was found. From the likeliest starting structure it spread too far to count as localised in both functionals, even when the forces that it exerts on the atoms were artificially increased. So the trapping energy is given as 0. A large polaron, wider than the cell, isn't ruled out.", "The remaining notes are on the crystal's structure and ground state.", "At its size, the gap in r²SCAN is typically 20 to 40% too narrow, by our tests, and can be under half the real one."]}, "run_times": {"this_property": ["Our DFT code, r²SCAN single point (14 atoms, 40 k-points): 11 s on 4 vCPUs (AMD EPYC).", "Our DFT code, r²SCAN DFPT Γ-point phonons, permittivity and Born charges with their ground state (14 atoms, 90 k-points, further k-points of its own for the field's response): 2.5 min on 16 vCPUs (AMD EPYC)."]}}